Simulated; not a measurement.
{"formula": "Be2Ge2As3P", "space_group": "C2", "property": "vacancy", "of": {"defect": "Be vacancy", "charge": 0}, "method": {"name": "r²SCAN supercell, relaxed in a fixed cell", "program": "dft", "known_error": "In 25 pure metals the vacancy's energy was 0.3 eV from the measured one on average and up to 1.1 eV off, and five vacancies other than O's in compounds with a gap were 0.2 to 1.1 eV too low; no alloy or metallic compound was checked, and of magnetic compounds only two oxides, whose O vacancies were 0.3 and 0.9 eV too high."}, "notes": ["It is in a supercell of 64 atoms that repeats every 10.7 Å.", "In the compound the chemical potential of Be is at most its element's, and wherever it is lower, the vacancy costs less by as much.", "This functional tends to spread holes that may really be localised, with a distortion and a deep level, and no starting structure was made to localise a single one.", "Only the neutral defect was calculated, though in a crystal with a gap a charged one may cost less."], "caution": "Some of these results are doubtful; see the notes after them.", "values": {"formation_energy_with_its_atom_put_in_its_element_eV": 2.81, "the_same_with_no_atom_moved_eV": 2.98, "element_as": "hcp Be (space group P6_3/mmc)", "change_of_net_moment_muB": 0.0}, "structure": {"cell": {"a": 11.984, "b": 5.35, "c": 5.342, "beta": 116.46}, "sites": [["Be", "4c", 0.1216, 0, 0.8631], ["Ge", "4c", 0.1235, 0.4864, 0.379], ["As", "2a", 0, 0.7696, 0], ["As", "4c", 0.2501, 0.2428, 0.2199], ["P", "2b", 0, 0.2189, 0.5]], "relaxed_in": "r²SCAN", "starting_structure": "a calculated one from the Open Quantum Materials Database"}, "ground_state": {"method": "r²SCAN", "program": "dft", "energy_above_hull_meV_per_atom": 3, "magnetic_order": "none"}, "notes_on_the_results": {"notes": ["Relaxing moves the nearest atoms: 1 P by 0.03 Å inwards; 3 As by 0.13 Å inwards on average.", "The crystal's gap in r²SCAN is 0.93 eV, and the vacancy leaves 2.0 holes in the valence band or near it. Electrons or holes crowd the band of so small a cell, and an estimate of that, 0.12 eV, has been taken off the energy. Even so, the vacancy's energy can lie 0.5 eV from a lone one's.", "A learned potential (PET-OMat) gave DFT its first guess, and found no other low minimum by pushing the atoms around this vacancy. Four further starting structures for DFT had a new bond between two of the vacancy's anions. Those gave no clearly lower form.", "The remaining notes are on the crystal's structure and ground state.", "At its size, the gap in r²SCAN is typically 20 to 40% too narrow, by our tests, and can be under half the real one."]}, "run_times": {"this_property": ["The learned potential PET-OMat, relaxations of a supercell with a vacancy (63 atoms, 1 defect position): 23 s on 16 vCPUs (AMD EPYC).", "r²SCAN relaxation in a fixed cell, 6 runs (9 k-points): from 42 s (64 atoms, 4 steps) to 84 s (63 atoms, 4 steps) on 16 vCPUs (Intel Xeon), summing to 6.2 min.", "r²SCAN single point, 12 runs (63 atoms): from 30 s (9 k-points) to 2.2 min (9 k-points, spin-polarised) on 16 vCPUs, summing to 14 min.", "r²SCAN single point, 2 runs (8 atoms): 17 s (72 k-points) and 19 s (288 k-points) on 4 vCPUs.", "Together these used 5.4 vCPU-hours.", "Its runs, timed or not, include those on the perfect crystal, but not any shared ones behind its element's energy."]}}